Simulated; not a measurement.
{"formula": "LaSnF7", "space_group": "P2_1/c", "property": "elastic stiffness", "method": {"name": "r²SCAN, from the stresses under strains of about 1% with the atoms relaxed, at 0 K", "program": "dft", "known_error": "In our tests of r²SCAN on semiconductors and insulators without moments, the bulk modulus was typically 6% from the measured one (167 crystals), and the shear modulus 4%, mostly too high (57)."}, "notes": ["The constants are the independent ones, in Voigt's notation, with x along a and y in the plane of a and b.", "The first three moduli are a polycrystal's, as Hill's means of Reuss's and Voigt's bounds, and they give the sound speeds and the Debye temperature. The hydrostatic bulk modulus is a single crystal's, in the limit of zero pressure. The minimum conductivity is Cahill's estimate of what vibrations alone would carry in the same solid fully disordered, at high temperature, and isn't the crystal's.", "An elastically stable crystal can still have unstable vibrations.", "The values leave out spin–orbit coupling.", "The remaining notes are on the crystal's structure and ground state.", "The gap of a halide in r²SCAN is typically 25 to 35% too narrow, by our tests."], "caution": "Some of these results are doubtful; see the notes after them.", "values": {"bulk_modulus_GPa": 38.9, "shear_modulus_GPa": 24.8, "young_modulus_GPa": 61.4, "poisson_ratio": 0.24, "elastically_stable": true, "elastic_constants_GPa": {"C11": 79.3, "C12": 21.3, "C13": 34.7, "C22": 44.5, "C23": 30.2, "C33": 74.2, "C44": 50.4, "C55": 36.8, "C66": 29.8, "C15": 19.0, "C25": -12.7, "C35": 3.4, "C46": -19.9}, "density_g_per_cm3": 4.39, "hydrostatic_bulk_modulus_GPa": 36.6, "bulk_modulus_bounds_GPa": [36.6, 41.2], "shear_modulus_bounds_GPa": [18.7, 30.9], "universal_anisotropy_index": 3.4, "bulk_over_shear_modulus": 1.57, "young_moduli_along_x_y_z_GPa": [47.6, 23.3, 46.9], "linear_compressibilities_along_x_y_z_per_TPa": [5.38, 18.7, 3.2], "longitudinal_sound_speed_km_per_s": 4.05, "transverse_sound_speed_km_per_s": 2.38, "mean_sound_speed_km_per_s": 2.64, "debye_temperature_K": 309, "minimum_lattice_thermal_conductivity_W_per_m_K": 0.76}, "structure": {"cell": {"a": 9.32, "b": 5.746, "c": 12.536, "beta": 118.23}, "sites": [["La", "4e", 0.1889, 0.2409, 0.2645], ["Sn", "4e", 0.2734, 0.7446, 0.0424], ["F", "4e", 0.0342, 0.7387, 0.9484], ["F", "4e", 0.037, 0.6008, 0.7313], ["F", "4e", 0.2592, 0.5523, 0.1678], ["F", "4e", 0.2697, 0.0219, 0.1335], ["F", "4e", 0.2833, 0.0414, 0.4585], ["F", "4e", 0.2878, 0.5571, 0.4196], ["F", "4e", 0.4876, 0.2344, 0.363]], "relaxed_in": "r²SCAN", "starting_structure": "a calculated one from the Materials Project"}, "ground_state": {"method": "r²SCAN", "program": "dft", "energy_above_hull_meV_per_atom": 0, "magnetic_order": "none"}, "notes_on_the_results": {"notes": ["The crystal is so anisotropic that its polycrystal's shear modulus, and what follows from that, is only a rough guide."]}, "run_times": {"this_property": ["r²SCAN relaxation in a fixed cell for the elastic constants, 8 runs (36 atoms, 36 k-points): from 28 s (4 steps) to 47 s (5 steps) on 16 vCPUs (AMD EPYC), summing to 4.8 min.", "r²SCAN relaxation in a fixed cell for the elastic constants (36 atoms, 36 k-points, 1 step): 30 s on 4 vCPUs (Intel Xeon 6975P-C).", "Together these used 80 vCPU-minutes."]}}